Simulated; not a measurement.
{"formula": "SiC", "space_group": "F-43m", "property": "a dopant's or impurity's charge states, levels and formation energy", "of": {"defect": "W on Si's site"}, "series": ["Guests on Si's site in SiC (F-43m)", "W on Si's site in different crystals"], "results": {"r²SCAN": {"method": {"name": "r²SCAN supercell at one k-point, searched from several starting structures in PBEsol, corrected for its size, and set against HSE06's band edges, with the energies of the states that are stable or nearly so from a larger supercell of 144 atoms", "program": "VASP 6.6.1 for the supercells and the alignment of the band edges, and our DFT code for the host's permittivities, gap in HSE06 and competing phases, with our own scripts for the search, the relaxations and the size correction", "known_error": "As it's run here, against 33 measured levels of 4d and 5d metals on a site (21 in Si or Ge), this method was 0.18 eV off on average, or 14% of the gap (35% at worst), and mostly too high, where guessing mid-gap is 26% off. Any that it didn't find in the gap (5) count as at its edge. That passed our mark. The tests of the method as it's run here weren't blind: the calculation, and our rules for which values count, were refined after results on those cases had been seen, though nothing was fitted to them. Formation energies were checked only for 8 interstitial 3d metals in Si, and were 0.43 eV (16%) from measured ones on average, and mostly too low.", "formation_energies": "They are VASP's, all lowered by 0.14 eV, which is our DFT code's difference from it on single points at a charge of +2, each with its own elements. That is because VASP's PAW files here are lighter."}, "values": {"host_band_gap_in_HSE06_eV": 2.23, "stable_charges": [2, 1, 0], "transition_levels": [{"charges": "+2/+1", "above_valence_band_eV": 1.28, "below_conduction_band_eV": 0.95}, {"charges": "+1/0", "above_valence_band_eV": 1.88, "below_conduction_band_eV": 0.35}], "formation_energy_with_fermi_level_at_valence_band_top_eV": {"+2": 1.12, "+1": 2.4, "0": 4.28, "-1": 7.18}, "formation_energy_with_fermi_level_in_mid_gap_eV": 3.35, "growth_for_these_energies": {"favours_the_defect": "most", "chemical_potentials_from_elements_at_0_K_eV": {"W": -0.34, "Si": -0.59}, "in_equilibrium_with": ["solid WC from the Materials Project"]}, "unpaired_electrons": {"+2": 0, "+1": 1, "0": 2}}, "bader_charges": {"method": "Bader's partition of r²SCAN's density in our DFT code, on VASP's structures and spins, in units of e. They are usually much smaller than formal charges.", "by_the_cell's_charge": {"+2": {"guest": 2.0, "atom_that_it_replaces": 2.89, "nearest_neighbours": [{"element": "C", "count": 4, "mean_charge": -2.36, "in_the_perfect_crystal": -2.89}]}, "+1": {"guest": 1.81, "atom_that_it_replaces": 2.89, "nearest_neighbours": [{"element": "C", "count": 4, "mean_charge": -2.45, "in_the_perfect_crystal": -2.89}]}, "0": {"guest": 1.58, "atom_that_it_replaces": 2.89, "nearest_neighbours": [{"element": "C", "count": 4, "mean_charge": -2.55, "in_the_perfect_crystal": -2.89}]}}}, "second_code": {"method": "Our DFT code repeated the stable states in r²SCAN as single points on VASP's structures and spins, with its own PAW files and its own energies of the elements. It then searched each for a lower electronic state, with the spin free and the atoms held. The structures, the band edges, any change in a larger supercell and any hydrogen-like estimate are taken from the first calculation, so those aren't checked.", "levels_above_valence_band": {"(+2/+1)": {"VASP_eV": 1.28, "dft_eV": 1.3, "difference_as_percent_of_the_gap": 0.9}, "(+1/0)": {"VASP_eV": 1.88, "dft_eV": 1.9, "difference_as_percent_of_the_gap": 1.0}}, "formation_energy_from_the_elements_in_mid_gap": {"VASP_eV": 3.74, "dft_eV": 3.59, "difference_as_percent": -3.9}, "search_by_charge": {"+2": "It found no state more than 0.05 eV lower.", "+1": "It found no state more than 0.05 eV lower.", "0": "It found no state more than 0.05 eV lower."}}, "g0w0": {"method": "Our DFT code ran G₀W₀ from r²SCAN, without spin–orbit coupling, on the host's own cell, with a k-mesh of 6×6×6, and on the defect's closed shells, with the supercell's 72 sites and one k-point. A closed shell's quasiparticle gives the level with the atoms held, and our own code corrects that for the cell's size, taking its charge as a point. VASP's energy of the relaxation that follows is added where an electron leaves, and subtracted where one arrives. A level that takes several electrons at once is the mean of its steps. These levels weren't converged in the cell's size or checked against measurements, and a d or f level can depend strongly on the functional from which G₀W₀ starts.", "host's_gap_eV": 2.59, "levels": {"(+2/+1)": {"r²SCAN's_level_as_percent_of_HSE06's_gap": 58, "G₀W₀'s_level_above_its_valence_band_eV": 1.27, "as_percent_of_its_gap": 49, "steps": [{"from_charge": 2, "to_charge": 1, "G₀W₀'s_level_with_the_atoms_held_eV": 1.48, "r²SCAN's_relaxation_energy_eV": 0.3, "change_in_a_larger_supercell_eV": 0.08}]}}}}, "HSE06": {"method": {"name": "HSE06 supercell at one k-point, with the atoms relaxed from where r²SCAN left them after a search in PBEsol, and corrected for its size, with r²SCAN's changes of energy in a larger supercell of 144 atoms", "program": "Our DFT code, after the semilocal runs in VASP 6.6.1, with our own scripts for the search, the relaxations and the size correction", "known_error": "As it's run here, against 33 measured levels of 4d and 5d metals on a site (21 in Si or Ge), this method was 0.12 eV off on average, or 10% of the gap (32% at worst), and mostly too high, where guessing mid-gap is 26% off. Any that it didn't find in the gap (6) count as at its edge. That passed our mark. The tests of the method as it's run here weren't blind: the calculation, and our rules for which values count, were refined after results on those cases had been seen, though nothing was fitted to them."}, "values": {"host_band_gap_eV": 2.23, "stable_charges": [2, 1, 0], "transition_levels": [{"charges": "+2/+1", "above_valence_band_eV": 1.12, "below_conduction_band_eV": 1.11}, {"charges": "+1/0", "above_valence_band_eV": 1.78, "below_conduction_band_eV": 0.45}], "capture_of_a_carrier": {"charge_before": 1, "captures": "hole", "zero_phonon_line_eV": 1.12, "relaxation_energy_eV": 0.33, "mean_phonon_energy_meV": 95, "huang_rhys_factor": 3.5, "classical_barrier_to_nonradiative_capture_eV": 0.47, "emission_peak_if_radiative_eV": 0.79, "emission_width_at_300_K_eV": 0.43}}}, "DD-RSH-CAM": {"method": {"name": "DD-RSH-CAM supercell at one k-point, with the atoms relaxed from where r²SCAN left them after a search in PBEsol, and corrected for its size, with r²SCAN's changes of energy in a larger supercell of 144 atoms", "program": "Our DFT code, after the semilocal runs in VASP 6.6.1, with our own scripts for the search, the relaxations and the size correction", "known_error": "As it's run here, against 31 measured levels of 4d and 5d metals on a site (21 in Si or Ge), this method was 0.17 eV off on average, or 13% of the gap (32% at worst), and mostly too high, where guessing mid-gap is 25% off. Any that it didn't find in the gap (6) count as at its edge. That passed our mark. It gave no value for 2 more. The tests of the method as it's run here weren't blind: the calculation, and our rules for which values count, were refined after results on those cases had been seen, though nothing was fitted to them."}, "values": {"host_band_gap_eV": 2.44, "stable_charges": [2, 1, 0], "transition_levels": [{"charges": "+2/+1", "above_valence_band_eV": 1.21, "below_conduction_band_eV": 1.23}, {"charges": "+1/0", "above_valence_band_eV": 1.84, "below_conduction_band_eV": 0.61}]}}}, "formation_energy_from_the_elements_in_mid_gap": {"about": "The guest comes from its element at 0 K, and any atom that it replaces returns to its own, so no compound limits their chemical potentials. The Fermi level is in the middle of HSE06's gap, and each method has its own lowest charge there. The elements have r²SCAN's structures and magnetic orders in each method, but for weak moments and moves worth under 0.05 eV, and any change that r²SCAN found in a larger supercell is added in each. Unless it's noted otherwise, the r²SCAN and rev-vdW-DF2 values are VASP's, shifted by our DFT code's difference from it on single points in r²SCAN. The HSE06 value comes from the same code and supercells as its levels, with no dispersion forces. The rev-vdW-DF2 value comes from single points in VASP on r²SCAN's structures and spins, at each charge within 0.5 eV of the lowest in r²SCAN. HSE06's and rev-vdW-DF2's formation energies haven't been checked against measurements. HSE06's value rests on elemental W, and a hybrid is poorly suited to a metal with partly filled d bands.", "r²SCAN": {"program": "VASP, shifted towards our DFT code", "charge": 2, "energy_eV": 3.59}, "HSE06": {"program": "our DFT code", "charge": 2, "energy_eV": 4.03, "by_charge_with_fermi_level_at_valence_band_top_eV": {"+2": 1.8, "+1": 2.92, "0": 4.7}}, "rev-vdW-DF2": {"program": "VASP, shifted towards our DFT code", "charge": 2, "energy_eV": 3.71}, "agreement": {"on_the_sign": "they agree", "spread_eV": 0.44, "spread_as_percent_of_the_mean_size": 12}}, "explaining_quantities": {"about": "These are for the first supercell, and the charges that came out stable, except those whose energy is only an estimate. Each functional relaxes from the last one's structure, and stops once it's predicted to gain under 8 meV more (16 in r²SCAN, after its first step), so distances may be a few hundredths of an Å off its own minimum, or still the last one's. One k-point can split bonds that should be equal, by as much as 6% for a soft centre in a narrow gap, and so a splitting of that size doesn't show a real distortion. A guest's move off its site may be false too. Orbitals are Kohn–Sham ones at the supercell's one k-point, which misses the band edges, and count from that functional's own valence-band top with no correction for the cell's charge, so they aren't transition levels. The nearest atoms needn't all be bonded.", "host_band_edges_on_r²SCAN's_structure_with_the_mean_potentials_aligned": {"r²SCAN": {"valence_band_top_eV": 0.0, "conduction_band_bottom_eV": 1.72}, "HSE06": {"valence_band_top_eV": -0.49, "conduction_band_bottom_eV": 1.74}}, "host_static_permittivity_in_r²SCAN_principal_values": [9.9, 9.9, 9.9], "r²SCAN": {"moments_and_shares": "within VASP's atomic spheres", "nearest_atoms_of_the_replaced_atom_Å": {"C": [1.89, 1.89, 1.89, 1.89]}, "by_charge": {"+2": {"no_atom_moved_in_this_functional": true, "nearest_atoms_Å": {"C": [1.96, 1.96, 1.96, 1.96]}, "guest_off_its_site_Å": 0.01, "largest_move_of_a_host_atom_Å": 0.08, "the_cell's_moment_μB": 0, "highest_filled_orbital": {"eV": -0.33, "percent_on_the_guest": 2}, "lowest_empty_orbital": {"eV": 1.38, "percent_on_the_guest": 72}}, "+1": {"no_atom_moved_in_this_functional": true, "nearest_atoms_Å": {"C": [1.98, 1.98, 2.0, 2.0]}, "guest_off_its_site_Å": 0.03, "largest_move_of_a_host_atom_Å": 0.11, "the_cell's_moment_μB": 1, "moment_on_the_guest_μB": 0.76, "highest_filled_orbital": {"eV": 1.22, "percent_on_the_guest": 72}, "lowest_empty_orbital": {"eV": 1.64, "percent_on_the_guest": 74}}, "0": {"nearest_atoms_Å": {"C": [2.03, 2.04, 2.04, 2.05]}, "guest_off_its_site_Å": 0.02, "largest_move_of_a_host_atom_Å": 0.16, "the_cell's_moment_μB": 2, "moment_on_the_guest_μB": 1.52, "highest_filled_orbital": {"eV": 1.47, "percent_on_the_guest": 76}, "lowest_empty_orbital": {"eV": 2.27, "percent_on_the_guest": 27}}}}, "HSE06": {"moments_and_shares": "Hirshfeld's and Voronoi's, in our DFT code", "nearest_atoms_of_the_replaced_atom_Å": {"C": [1.89, 1.89, 1.89, 1.89]}, "by_charge": {"+2": {"nearest_atoms_Å": {"C": [1.94, 1.94, 1.94, 1.94]}, "guest_off_its_site_Å": 0.01, "largest_move_of_a_host_atom_Å": 0.06, "the_cell's_moment_μB": 0, "highest_filled_orbital": {"eV": -0.35, "percent_on_the_guest": 1}, "lowest_empty_orbital": {"eV": 2.14, "percent_on_the_guest": 46}}, "+1": {"nearest_atoms_Å": {"C": [1.98, 1.98, 1.99, 1.99]}, "guest_off_its_site_Å": 0.01, "largest_move_of_a_host_atom_Å": 0.11, "the_cell's_moment_μB": 1, "moment_on_the_guest_μB": 0.68, "highest_filled_orbital": {"eV": 1.08, "percent_on_the_guest": 49}, "lowest_empty_orbital": {"eV": 2.4, "percent_on_the_guest": 48}}, "0": {"nearest_atoms_Å": {"C": [2.02, 2.02, 2.03, 2.04]}, "guest_off_its_site_Å": 0.02, "largest_move_of_a_host_atom_Å": 0.15, "the_cell's_moment_μB": 2, "moment_on_the_guest_μB": 1.36, "highest_filled_orbital": {"eV": 1.47, "percent_on_the_guest": 52}, "lowest_empty_orbital": {"eV": 2.8, "percent_on_the_guest": 8}}}}, "DD-RSH-CAM": {"moments_and_shares": "Hirshfeld's and Voronoi's, in our DFT code", "nearest_atoms_of_the_replaced_atom_Å": {"C": [1.89, 1.89, 1.89, 1.89]}, "by_charge": {"+2": {"nearest_atoms_Å": {"C": [1.94, 1.94, 1.94, 1.94]}, "guest_off_its_site_Å": 0.01, "largest_move_of_a_host_atom_Å": 0.06, "the_cell's_moment_μB": 0, "highest_filled_orbital": {"eV": -0.35, "percent_on_the_guest": 1}, "lowest_empty_orbital": {"eV": 2.43, "percent_on_the_guest": 44}}, "+1": {"nearest_atoms_Å": {"C": [1.98, 1.98, 1.99, 1.99]}, "guest_off_its_site_Å": 0.0, "largest_move_of_a_host_atom_Å": 0.11, "the_cell's_moment_μB": 1, "moment_on_the_guest_μB": 0.7, "highest_filled_orbital": {"eV": 0.97, "percent_on_the_guest": 48}, "lowest_empty_orbital": {"eV": 2.66, "percent_on_the_guest": 48}}, "0": {"nearest_atoms_Å": {"C": [2.02, 2.02, 2.03, 2.04]}, "guest_off_its_site_Å": 0.01, "largest_move_of_a_host_atom_Å": 0.14, "the_cell's_moment_μB": 2, "moment_on_the_guest_μB": 1.39, "highest_filled_orbital": {"eV": 1.32, "percent_on_the_guest": 51}, "lowest_empty_orbital": {"eV": 3.05, "percent_on_the_guest": 7}}}}}, "structure": {"host": {"relaxed_in": "r²SCAN", "relaxed_by": "our DFT code", "cell": {"a": 4.357}, "sites": [["Si", "4a", 0, 0, 0], ["C", "4c", 0.25, 0.25, 0.25]], "starting_structure": "a measured one from the Crystallography Open Database"}, "defect_in_r²SCAN": {"supercell_vectors_Å": [[0.0, -4.357, 8.713], [8.713, 0.0, 4.357], [-4.357, 8.713, 0.0]], "the_16_nearest_atoms_from_the_guest_by_charge_Å": {"+2": [["C", -1.13, -1.13, 1.13], ["C", 1.13, -1.14, -1.13], ["C", 1.13, 1.13, 1.13], ["C", -1.13, 1.13, -1.13], ["Si", -0.03, 2.21, 2.21], ["Si", 2.21, 0.02, -2.22], ["Si", 2.21, 2.21, -0.03], ["Si", -2.22, 0.02, 2.21], ["Si", 2.22, -0.03, 2.21], ["Si", -2.22, 2.21, 0.03], ["Si", 0.03, 2.21, -2.22], ["Si", -2.21, -2.22, -0.03], ["Si", -2.22, -0.03, -2.22], ["Si", -0.03, -2.22, -2.22], ["Si", 2.21, -2.22, 0.03], ["Si", 0.03, -2.22, 2.22]], "+1": [["C", 1.15, -1.11, -1.17], ["C", -1.16, -1.1, 1.17], ["C", 1.14, 1.16, 1.16], ["C", -1.15, 1.15, -1.16], ["Si", 2.2, -2.18, 0.02], ["Si", -2.21, -2.17, -0.01], ["Si", -0.03, -2.18, -2.21], ["Si", 0.01, -2.18, 2.22], ["Si", 2.19, 2.23, -0.01], ["Si", 2.2, 0.05, -2.22], ["Si", 2.21, 0.01, 2.22], ["Si", -2.21, 2.23, 0.01], ["Si", -0.02, 2.24, 2.2], ["Si", -2.23, 0.01, -2.21], ["Si", 0.0, 2.24, -2.21], ["Si", -2.23, 0.05, 2.22]], "0": [["C", 1.17, -1.17, -1.18], ["C", -1.19, -1.16, 1.18], ["C", 1.17, 1.19, 1.17], ["C", -1.19, 1.19, -1.17], ["Si", 2.19, 0.01, -2.21], ["Si", 2.2, 0.02, 2.21], ["Si", 2.2, -2.21, 0.0], ["Si", -0.01, -2.19, 2.21], ["Si", 2.19, 2.22, 0.0], ["Si", -0.01, -2.2, -2.21], ["Si", -2.21, 0.01, 2.2], ["Si", -2.22, -2.19, 0.01], ["Si", 0.0, 2.22, 2.2], ["Si", -2.22, 0.01, -2.2], ["Si", -0.01, 2.22, -2.21], ["Si", -2.21, 2.22, 0.0]]}}}, "notes": {"on all the methods": ["Charges from +2 to −2 were calculated, in a supercell of 72 atoms whose images lie 9.7 Å apart. There, at one mean-value k-point, away from Γ, VASP relaxed 31 defect structures with PBEsol, and then, with r²SCAN, the best at each charge that the defect held. A relaxation stops, often at its first step in the second functional, once it is predicted to gain under 4 meV more in the first or 8 meV in the second (16 after its first step), and that gain is counted. One that runs out of steps may have up to 50 meV left. The size correction (after Kumagai and Oba) uses a static permittivity of 9.9. Of the structures in PBEsol, 12 began from random distortions, at charges of +2, +1 and 0. Where PBEsol left other forms near the best there, the lowest few were relaxed in r²SCAN too. That stage found no clearly lower state that is counted.", "Only the nearest neighbours are listed, so longer bonds may be left out.", "Every value leaves out spin–orbit coupling, which in r²SCAN hardly changes the host's gap. It is strong in the 5d shell of W, so any level or spin that involves that shell is less sure.", "The host was relaxed with its symmetry kept. On a coarser k-mesh that both codes took, VASP's gap with the supercell's PAW files differs from our DFT code's in HSE06 by +0.004 eV (+0.2%), and in DD-RSH-CAM by +0.025 eV (+1.0%).", "DD-RSH-CAM's share of exact exchange comes from the electronic permittivity in r²SCAN, and wasn't made self-consistent. Fitted to the screening in the random-phase approximation on r²SCAN's bands, its inverse range is 1.45 Å⁻¹.", "The search can still miss a lower structure. In 91 settled defects of a random sample, twelve further random starting structures at each charge that they held lowered the least energy at some Fermi level by over 0.1 eV in 11, in r²SCAN's first supercell. The median of those falls was 0.4 eV (17% of the gap), and the largest 1.9 eV. Counting unstable charges too, 27 of 424 states fell by over 0.1 eV. This record's values include no such further random structures.", "To scale any error here, 0.1 eV is 4.5% of this crystal's gap in HSE06. The tests and other runs of ours that the methods' notes cite mostly used earlier builds of the programs."], "on r²SCAN": ["Aligned by the mean electrostatic potential, HSE06's valence-band top lies 0.49 eV below r²SCAN's, and its conduction-band bottom 0.01 eV above r²SCAN's, whose gap is 1.72 eV with the supercell's settings. Unless it is said below, a deep level stays put while those edges move, so its depth changes by that edge's shift.", "With r²SCAN, VASP also relaxed the states that are stable or nearly so in a larger supercell, of 144 atoms whose images lie 12.7 Å apart, and corrected them likewise. That changed their energies by −0.09 eV at +2, −0.01 eV at +1 and +0.03 eV at 0. The results include those changes, while the structures and the relaxation that follows a capture are the first cell's. Any other charge takes the change of the nearest one that was repeated. Counting from the valence-band top, the first cell alone gave (+2/+1) at 1.20 eV; (+1/0) at 1.83 eV.", "At a charge of +2, it has 4 C at 1.96 Å, where Si had 4 C at 1.89 Å. At a charge of +1, with one unpaired electron and 81% of the atoms' spin on one W, it has 4 C at 1.99 Å, where Si had 4 C at 1.89 Å. At a charge of 0, with two unpaired electrons and 84% of the atoms' spin on one W, it has 4 C at 2.04 Å, where Si had 4 C at 1.89 Å.", "Of that relaxation, 0.10 eV is the correction for the cell's size, mostly for the ions' polarisation beyond it. The motion and its forces are only those within the cell. By the forces that set off that motion, the phonons' mean energy is 93 meV, and so the Huang–Rhys factor is 2.8. That makes the band 0.37 eV wide at half its height in the cold, and 0.38 eV at 300 K. The two states' parabolas cross 0.97 eV up, which is the classical barrier to capture without light. Any error in HSE06's gap passes into these energies. Stiff modes rule the phonons' mean energy, so the Huang–Rhys factor is a lower bound. This isn't the light of a transition within W's own d or f shells, which wasn't calculated. In our tests of an earlier version of this method in GaN, emission peaks were 0.15 to 0.9 eV too low, or 4 to 26% of its gap.", "Where W has a partly filled d or f shell, its levels are less sure, since r²SCAN misplaces such a shell.", "With the Fermi level at the valence-band top, the formation energy is 10.49 eV at a charge of −2. By these runs that charge is never stable, and in a larger cell the defect may not keep it.", "At a charge of −1, where it isn't stable, the last carriers may be the band's own, which only so small a cell holds near the defect.", "The chemical potentials rest on energies at 0 K in r²SCAN, by our DFT code, of the elements, the host and any competing phases, each relaxed within its symmetry and searched for lower magnetic states in small cells. Those phases were picked from lists of known and predicted crystals by earlier calculations and learned potentials' estimates, so one may have been missed. Unmeasured cells that seem to be only the host with a little of the guest weren't counted.", "The formation energy depends only on the difference between the two chemical potentials, and other pairs may give the same."], "on HSE06": ["Our DFT code then relaxed the perfect cell and five of the defect's structures in HSE06, on the same lattice. The perfect cell's atoms hardly moved. The valence-band top is the perfect cell's highest level, moved by HSE06's step from its k-point to the true top, and the gap of 2.2 eV is HSE06's by our DFT code.", "At each structure's end our DFT code searched for a lower electronic state, with the net spin free. The atoms were held in that search, so it can miss a state that is lower only once they have moved. For the states that count it found none more than 0.03 eV lower.", "With r²SCAN, VASP also relaxed the states that are stable or nearly so in a larger supercell, of 144 atoms whose images lie 12.7 Å apart, and corrected them likewise. That changed their energies by −0.09 eV at +2, −0.01 eV at +1 and +0.03 eV at 0. HSE06 wasn't run in that cell, and its energies at those charges are given the same changes. Any other charge takes the change of the nearest one that was repeated.", "As the Fermi level rises through the gap, the defect's charge goes from +2 to +1, then 0. (+2/+1) lies 1.12 eV above the valence-band top and 1.11 eV below the conduction-band bottom. (+1/0) lies 1.78 eV above the valence-band top and 0.45 eV below the conduction-band bottom. No negative state was found to be stable in the gap.", "At a charge of +2, it has 4 C at 1.94 Å, where Si had 4 C at 1.89 Å. At a charge of +1, with one unpaired electron and 68% of the atoms' spin on one W, it has 4 C at 1.99 Å, where Si had 4 C at 1.89 Å. At a charge of 0, with two unpaired electrons and 68% of the atoms' spin on one W, it has 4 C at 2.03 Å, where Si had 4 C at 1.89 Å.", "The defect's own relaxation in HSE06 gained 0.01 eV at +2, 0.01 eV at +1, 0.01 eV at 0, 0.01 eV at −1 and 0.01 eV at −2.", "At a charge of +1 the defect can capture a hole from the valence-band top, which frees 1.12 eV. The atoms then move, by 0.6 amu^½ Å in mass-weighted distance, and give 0.33 eV to phonons, so the emission peaks at 0.79 eV. Of that relaxation, 0.11 eV is the correction for the cell's size, mostly for the ions' polarisation beyond it. The motion and its forces are only those within the cell. By the forces that set off that motion, the phonons' mean energy is 95 meV, and so the Huang–Rhys factor is 3.5. That makes the band 0.42 eV wide at half its height in the cold, and 0.43 eV at 300 K. The two states' parabolas cross 0.47 eV up, which is the classical barrier to capture without light. Any error in HSE06's gap passes into these energies. Stiff modes rule the phonons' mean energy, so the Huang–Rhys factor is a lower bound. This isn't the light of a transition within W's own d or f shells, which wasn't calculated. This hybrid's light, as it's calculated here, wasn't checked against measurement.", "Where W has a partly filled d or f shell, its levels are less sure, since its starting structures and spins come from semilocal functionals, and a hybrid too can misplace such a shell."], "on DD-RSH-CAM": ["Our DFT code then relaxed the perfect cell and five of the defect's structures in DD-RSH-CAM, on the same lattice. The perfect cell's atoms hardly moved. The valence-band top is the perfect cell's highest level, moved by DD-RSH-CAM's step from its k-point to the true top, and the gap of 2.4 eV is DD-RSH-CAM's by our DFT code. DD-RSH-CAM's share of exact exchange falls from 100% at short range to 15% at long range, which is the inverse of the crystal's electronic permittivity, and is half way between at 0.3 Å.", "At each structure's end our DFT code searched for a lower electronic state, with the net spin free. The atoms were held in that search, so it can miss a state that is lower only once they have moved. For the states that count it found none more than 0.03 eV lower.", "With r²SCAN, VASP also relaxed the states that are stable or nearly so in a larger supercell, of 144 atoms whose images lie 12.7 Å apart, and corrected them likewise. That changed their energies by −0.09 eV at +2, −0.01 eV at +1 and +0.03 eV at 0. DD-RSH-CAM wasn't run in that cell, and its energies at those charges are given the same changes. Any other charge takes the change of the nearest one that was repeated.", "No negative state was found to be stable in the gap (though the crossing (0/−1) lies only 0.42 eV inside the conduction band).", "That puts (+2/+1) 0.95 eV and (+1/0) 0.35 eV below HSE06's conduction-band bottom.", "At a charge of +2, it has 4 C at 1.94 Å, where Si had 4 C at 1.89 Å. At a charge of +1, with one unpaired electron and 70% of the atoms' spin on one W, it has 4 C at 1.99 Å, where Si had 4 C at 1.89 Å. At a charge of 0, with two unpaired electrons and 69% of the atoms' spin on one W, it has 4 C at 2.03 Å, where Si had 4 C at 1.89 Å.", "The defect's own relaxation in DD-RSH-CAM gained 0.01 eV at +2, 0.01 eV at +1, 0.01 eV at 0, 0.01 eV at −1 and 0.01 eV at −2.", "The atoms then move, by 0.6 amu^½ Å in mass-weighted distance, and give 0.35 eV to phonons, so the emission peaks at 0.88 eV. Of that relaxation, 0.11 eV is the correction for the cell's size, mostly for the ions' polarisation beyond it. The motion and its forces are only those within the cell. That makes the band 0.45 eV wide at half its height in the cold, and 0.46 eV at 300 K. The two states' parabolas cross 0.54 eV up, which is the classical barrier to capture without light. Any error in DD-RSH-CAM's gap passes into these energies. Stiff modes rule the phonons' mean energy, so the Huang–Rhys factor is a lower bound. This isn't the light of a transition within W's own d or f shells, which wasn't calculated. This hybrid's light, as it's calculated here, wasn't checked against measurement.", "Where W has a partly filled d or f shell, its levels are less sure, since its starting structures and spins come from semilocal functionals, and a hybrid too can misplace such a shell."]}, "run_times": ["HSE06 single point, with a search for lower states, in our DFT code (72 atoms): 85 s on 8 vCPUs (AMD EPYC).", "HSE06 relaxation, with a search for lower states, in our DFT code (72 atoms): 34 s on 8 vCPUs (AMD EPYC).", "HSE06 band edges of the host in our DFT code (2 atoms): 5 s on 16 vCPUs (AMD EPYC).", "HSE06 relaxation, with a search for lower states, in our DFT code, 3 runs (72 atoms): 13 to 25 s each on one H100.", "HSE06 relaxation, with a search for lower states, in our DFT code, 2 runs (72 atoms): 23 to 26 s each on one H200.", "DD-RSH-CAM single point, with a search for lower states, in our DFT code (72 atoms): 107 s on 8 vCPUs (AMD EPYC).", "DD-RSH-CAM relaxation, with a search for lower states, in our DFT code (72 atoms): 48 s on 8 vCPUs (AMD EPYC).", "DD-RSH-CAM band edges of the host in our DFT code (2 atoms): 7 s on 16 vCPUs (AMD EPYC).", "DD-RSH-CAM relaxation, with a search for lower states, in our DFT code, 3 runs (72 atoms): 21 to 43 s each on one H200.", "DD-RSH-CAM relaxation, with a search for lower states, in our DFT code, 2 runs (72 atoms): 27 to 40 s each on one H100.", "HSE06 single point, with a search for lower states, in our DFT code (72 atoms): 13 s on one H100.", "DD-RSH-CAM single point, with a search for lower states, in our DFT code (72 atoms): 42 s on one H100.", "HSE06 single point of a reference in our DFT code, 2 runs (1 to 2 atoms): 7 to 16 s each on 8 vCPUs (AMD EPYC).", "r²SCAN single point, with a search for lower states, in our DFT code, 4 runs (72 atoms): 26 to 52 s each on 8 vCPUs (AMD EPYC).", "r²SCAN single point of a reference in our DFT code, 2 runs (1 to 2 atoms): 2 to 4 s each on 8 vCPUs (AMD EPYC).", "G₀W₀ of the host in our DFT code (2 atoms): 5 s on 16 vCPUs (AMD EPYC).", "G₀W₀ of a doped supercell in our DFT code (72 atoms): 16 s on 16 vCPUs (AMD EPYC)."]}